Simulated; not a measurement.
{"material": "amorphous SiO₂/largely crystalline HfO₂ with an oxide layer of 75% V and 25% Tc", "family": "dipole layers between amorphous silica and largely crystalline hafnia", "design": {"dopant": "Tc", "codopant": "V", "share": 75}, "added_cations_1e14_per_cm2": {"Tc": 1.81, "V": 5.44}, "method": "Learned potentials made this structure. NEP89 quenched the two films, and PET-MAD relaxed them, and then, with every mass set to 25 u, melted the middle of the stack at 5000 K, held it at 3200 K for 4.5 ps, cooled it to 1400 K in 9 ps and then to 100 K, and relaxed it. r²SCAN at 500 eV (PAW, Γ point, dipole correction) then relaxed it for up to 12 steps, towards 0.12 eV/Å. Atoms tagged 0 stayed where the potentials put them, and those tagged 2 moved as one body. The undoped stacks' and crystalline oxides' values were calculated beforehand in the DFT code, with the same PAW files. A threshold shift is the vacuum step of a blank, which is the same stack with a layer of HfO₂, less this stack's. In trials with Tc alone, no chain of bonds joined the silica to the hafnia in 8 of 11 cells. The shift of such a cell is that of two separate faces with the oxide between them, and not of a bonded gate stack.", "check_against_measurements": "This method missed its check: for six elements, differences between mean shifts were 0.32 V off, where 0.25 was allowed and predicting no change gives 0.44. That supports a large change's direction, and not its size. The other quantities are unchecked. No measured shift was compared for Tc. No measured shift was compared for V.", "limits": "There is no silicon channel, gate metal or fixed charge, and the layer was put at the interface by hand. The potentials have no explicit long-range electrostatics. PET-MAD's energies favour large dipoles more than r²SCAN's do, so it probably exaggerates differences between layers. The slab's free faces can set its gap. The melt's height is fixed by an assumed volume for each oxide, which the added thickness mostly repeats.", "note": "This is one small glass. Its step scatters from glass to glass by 0.6 to 1.2 V, depending on the layer, so only the mean of many is a prediction. A state's shares are as the DFT code divides it among the atoms, and another division would give other shares.", "zero_of_the_shifts": "The blank only adds HfO₂ to HfO₂, which should shift nothing, yet its vacuum step lies 0.26 ± 0.05 V from that of the stack with no layer, for an unknown cause. So the zero of these shifts is unsure by about that much, and those from the blank were mostly more negative than the measured ones. This layer's mean shift is negative from the blank and positive from the stack with no layer, so the calculation doesn't show which way it moves a threshold.", "r2SCAN": {"vacuum_step_hafnia_less_silica_eV": -0.836, "slab_gap_eV": 1.368, "highest_filled_state_shares": {"O": 0.96, "Si": 0.0, "Hf": 0.02, "V": 0.02, "Tc": 0.0}, "lowest_empty_state_shares": {"O": 0.46, "Si": 0.01, "Hf": 0.01, "V": 0.08, "Tc": 0.45}, "threshold_shift_V": -0.592, "largest_force_left_eV_per_angstrom": 0.12, "dopants": {"Tc": {"effective_coordination_number": 3.86, "oxygen_bond_angstrom": 1.731, "share_of_its_oxygens_on_Si": 0.22, "share_of_its_oxygens_on_Hf": 0.11}, "V": {"effective_coordination_number": 3.56, "oxygen_bond_angstrom": 1.704, "share_of_its_oxygens_on_Si": 0.1, "share_of_its_oxygens_on_Hf": 0.43}}, "Si_O_Si_bridges": 46, "oxygens_on_one_Si": 4, "O_O_bonds": 0}, "structure_from_the_learned_potentials": {"cell_angstrom": [10.5, 10.5, 31.0], "elements": "O Si Si Si O O O Si O O O Si Si O Si O Si Si Si O Si O O Si O O O Si Si O O O O O Si O O Si O O Si O O O O Si O O Si O O O O Si O Si O O O Si Si O O Si O O O O O O O O O O O O O O O Hf O O O Hf O O O Hf O O Hf O Hf O O O O Hf O O O Hf O O Hf O O Hf Hf Hf O O O Hf O Hf O O O O O Hf Hf Hf Hf O O O Hf Hf O O Hf O O O Hf Hf Hf O Hf O O O O O V O O O O V O Tc O O O O O O O O O O V O O V O O Tc O V V", "tags": "001111000001101110010001101001100011101001111100110101001111100011011110122121111112121212212111211222211221211221212212121221111222122211212221111111111111111111111111111111", "positions_angstrom": [[3.377, 3.662, 6.076], [4.443, 4.417, 7.06], [7.153, 6.561, 9.246], [4.036, 2.059, 11.833], [7.649, 6.989, 12.404], [1.437, 6.477, 12.143], [4.053, 10.207, 8.524], [3.452, 9.07, 7.522], [10.32, 10.194, 5.889], [0.429, 7.787, 7.173], [9.6, 4.135, 7.387], [3.591, 8.838, 12.086], [4.86, 10.37, 9.905], [0.727, 4.237, 5.432], [4.835, 4.927, 14.073], [4.028, 1.024, 10.62], [0.86, 7.856, 11.474], [1.226, 7.245, 8.521], [0.24, 4.218, 8.506], [3.432, 4.958, 13.258], [5.361, 7.169, 7.004], [0.87, 9.965, 8.344], [9.397, 2.346, 5.399], [8.379, 8.143, 11.516], [0.784, 1.243, 10.21], [4.699, 8.564, 6.617], [8.212, 1.904, 10.95], [9.644, 3.925, 5.8], [10.428, 0.563, 9.019], [2.025, 8.976, 11.68], [9.066, 10.401, 9.565], [4.219, 6.012, 6.937], [7.773, 5.666, 8.032], [6.551, 6.678, 6.012], [1.315, 2.379, 11.247], [3.419, 5.694, 10.619], [9.866, 3.782, 9.81], [0.819, 9.331, 6.844], [5.095, 1.702, 12.998], [2.749, 7.837, 8.359], [1.814, 3.294, 6.279], [8.188, 7.6, 9.965], [2.476, 2.0, 12.325], [0.45, 3.46, 17.499], [6.045, 5.024, 13.022], [3.01, 6.067, 12.155], [6.019, 4.172, 6.667], [0.948, 5.666, 8.617], [7.853, 0.36, 10.529], [6.417, 0.295, 9.758], [9.992, 1.498, 7.766], [9.912, 8.229, 12.055], [1.41, 1.772, 5.868], [3.532, 4.171, 10.076], [2.364, 9.515, 6.393], [7.235, 5.285, 6.522], [3.894, 7.347, 12.598], [4.508, 3.436, 11.146], [0.612, 7.764, 9.9], [9.171, 3.221, 11.185], [7.154, 5.495, 11.964], [4.112, 3.984, 8.584], [5.928, 7.349, 8.532], [10.37, 1.303, 6.185], [6.584, 5.606, 10.437], [10.498, 2.853, 12.067], [1.483, 3.366, 7.877], [7.784, 9.664, 11.651], [4.661, 9.094, 10.896], [8.342, 4.388, 11.922], [2.044, 3.536, 10.343], [8.346, 4.826, 5.406], [6.771, 1.546, 19.976], [3.377, 5.343, 23.784], [10.376, 0.092, 23.781], [5.036, 9.292, 21.615], [6.875, 7.87, 23.594], [8.653, 6.768, 21.908], [5.201, 0.45, 18.04], [3.355, 8.168, 21.515], [5.151, 4.002, 21.75], [3.229, 9.378, 19.611], [1.309, 0.7, 17.969], [10.376, 3.869, 25.17], [1.933, 5.875, 18.279], [8.625, 2.575, 25.541], [8.587, 4.008, 21.739], [1.626, 1.206, 24.063], [4.22, 1.074, 15.65], [5.125, 7.828, 25.549], [3.377, 3.868, 25.166], [1.641, 6.758, 21.93], [5.128, 1.205, 24.064], [3.42, 6.889, 19.948], [8.762, 9.79, 15.41], [10.326, 9.865, 20.088], [3.375, 2.616, 23.58], [8.449, 0.222, 20.132], [5.128, 1.463, 21.928], [1.63, 5.015, 25.6], [3.376, 0.09, 23.778], [8.626, 6.461, 24.081], [1.625, 2.575, 25.534], [1.601, 1.459, 21.915], [1.667, 5.465, 20.349], [8.626, 10.272, 25.598], [10.377, 5.345, 23.788], [6.876, 2.9, 21.453], [10.375, 9.125, 25.176], [3.394, 2.868, 21.477], [0.305, 1.977, 19.806], [5.126, 2.574, 25.536], [10.369, 2.62, 23.582], [1.654, 0.289, 20.177], [5.127, 5.014, 25.599], [10.333, 8.304, 21.484], [10.367, 7.872, 23.595], [8.623, 7.829, 25.556], [6.224, 10.172, 14.444], [6.875, 2.618, 23.581], [8.541, 9.274, 21.697], [8.626, 1.208, 24.066], [8.528, 5.522, 20.251], [5.128, 6.457, 24.077], [6.878, 3.867, 25.169], [8.702, 1.482, 21.774], [5.063, 6.724, 21.944], [3.38, 4.34, 20.031], [5.137, 0.28, 20.184], [3.376, 9.123, 25.173], [6.878, 5.343, 23.786], [1.627, 10.27, 25.594], [10.388, 3.008, 21.52], [5.125, 10.27, 25.595], [1.623, 7.829, 25.548], [8.628, 5.016, 25.601], [6.834, 8.159, 21.453], [5.154, 5.454, 20.284], [6.876, 9.123, 25.175], [10.441, 7.088, 19.887], [1.626, 6.458, 24.078], [6.877, 0.09, 23.781], [3.374, 7.868, 23.592], [10.391, 4.543, 20.131], [5.076, 3.117, 17.558], [9.026, 8.427, 17.714], [2.769, 7.898, 18.393], [6.799, 6.79, 20.037], [0.132, 6.299, 16.427], [5.083, 6.034, 15.305], [2.323, 4.743, 15.842], [9.99, 7.201, 17.965], [3.745, 7.998, 17.158], [5.555, 4.793, 16.636], [6.857, 4.312, 19.916], [8.899, 5.904, 18.299], [6.827, 9.542, 19.879], [4.951, 5.601, 18.043], [1.219, 8.3, 17.909], [7.206, 4.757, 16.645], [3.738, 9.833, 13.353], [3.408, 1.456, 20.012], [7.04, 1.592, 16.25], [9.033, 1.036, 18.264], [1.194, 5.016, 16.93], [9.958, 1.682, 15.935], [8.408, 1.4, 13.744], [0.074, 1.792, 18.018], [1.668, 3.999, 21.827], [1.679, 9.303, 21.668], [8.528, 0.937, 15.348], [5.0, 3.672, 15.115], [5.388, 1.573, 16.883], [4.842, 0.389, 14.163]]}, "structure_after_r2SCAN": {"cell_angstrom": [10.5, 10.5, 31.0], "elements": "O Si Si Si O O O Si O O O Si Si O Si O Si Si Si O Si O O Si O O O Si Si O O O O O Si O O Si O O Si O O O O Si O O Si O O O O Si O Si O O O Si Si O O Si O O O O O O O O O O O O O O O Hf O O O Hf O O O Hf O O Hf O Hf O O O O Hf O O O Hf O O Hf O O Hf Hf Hf O O O Hf O Hf O O O O O Hf Hf Hf Hf O O O Hf Hf O O Hf O O O Hf Hf Hf O Hf O O O O O V O O O O V O Tc O O O O O O O O O O V O O V O O Tc O V V", "tags": "001111000001101110010001101001100011101001111100110101001111100011011110122121111112121212212111211222211221211221212212121221111222122211212221111111111111111111111111111111", "positions_angstrom": [[3.377, 3.662, 6.076], [4.443, 4.417, 7.06], [7.156, 6.563, 9.244], [4.037, 2.075, 11.856], [7.672, 6.989, 12.398], [1.471, 6.489, 12.168], [4.053, 10.207, 8.524], [3.452, 9.07, 7.522], [10.32, 10.194, 5.889], [0.429, 7.787, 7.173], [9.6, 4.135, 7.387], [3.639, 8.855, 12.135], [4.866, 10.357, 9.909], [0.727, 4.237, 5.432], [4.878, 4.956, 14.108], [4.082, 1.017, 10.667], [0.903, 7.872, 11.5], [1.226, 7.245, 8.521], [0.24, 4.218, 8.506], [3.456, 4.973, 13.312], [5.361, 7.169, 7.004], [0.87, 9.965, 8.344], [9.397, 2.346, 5.399], [8.403, 8.138, 11.506], [0.795, 1.25, 10.198], [4.699, 8.564, 6.617], [8.217, 1.888, 10.977], [9.644, 3.925, 5.8], [10.428, 0.563, 9.019], [2.06, 8.994, 11.763], [9.073, 10.4, 9.567], [4.219, 6.012, 6.937], [7.773, 5.666, 8.032], [6.551, 6.678, 6.012], [1.318, 2.391, 11.235], [3.44, 5.697, 10.65], [9.861, 3.767, 9.802], [0.819, 9.331, 6.844], [5.057, 1.796, 13.078], [2.749, 7.837, 8.359], [1.814, 3.294, 6.279], [8.206, 7.596, 9.953], [2.471, 2.001, 12.312], [0.665, 4.065, 17.729], [6.063, 5.038, 13.029], [3.044, 6.076, 12.19], [6.019, 4.172, 6.667], [0.948, 5.666, 8.617], [7.857, 0.351, 10.53], [6.426, 0.274, 9.752], [9.992, 1.498, 7.766], [9.934, 8.232, 12.04], [1.41, 1.772, 5.868], [3.539, 4.183, 10.083], [2.364, 9.515, 6.393], [7.235, 5.285, 6.522], [3.93, 7.354, 12.629], [4.51, 3.44, 11.148], [0.671, 7.774, 9.922], [9.17, 3.215, 11.186], [7.164, 5.501, 11.962], [4.112, 3.984, 8.584], [5.928, 7.349, 8.532], [10.37, 1.303, 6.185], [6.587, 5.616, 10.439], [10.502, 2.856, 12.056], [1.483, 3.366, 7.877], [7.798, 9.653, 11.646], [4.657, 9.081, 10.892], [8.349, 4.395, 11.906], [2.044, 3.556, 10.341], [8.346, 4.826, 5.406], [6.955, 2.185, 20.305], [3.583, 6.011, 24.128], [10.582, 0.76, 24.125], [5.24, 9.952, 21.96], [7.082, 8.538, 23.938], [8.886, 7.432, 22.171], [5.306, 0.974, 18.325], [3.559, 8.818, 21.878], [5.346, 4.67, 22.104], [3.438, 10.039, 19.945], [1.479, 1.313, 18.311], [10.583, 4.537, 25.514], [2.108, 6.426, 18.632], [8.831, 3.243, 25.886], [8.746, 4.677, 22.072], [1.832, 1.873, 24.408], [4.42, 1.09, 15.81], [5.332, 8.495, 25.894], [3.583, 4.535, 25.511], [1.866, 7.433, 22.286], [5.334, 1.872, 24.408], [3.64, 7.539, 20.269], [8.996, 10.341, 15.444], [10.531, 10.557, 20.444], [3.581, 3.284, 23.925], [8.637, 0.873, 20.487], [5.333, 2.129, 22.268], [1.836, 5.683, 25.945], [3.582, 0.757, 24.122], [8.832, 7.129, 24.425], [1.832, 3.243, 25.879], [1.808, 2.138, 22.258], [1.84, 6.142, 20.707], [8.833, 10.94, 25.942], [10.583, 6.013, 24.133], [7.057, 3.544, 21.794], [10.582, 9.792, 25.521], [3.572, 3.526, 21.83], [0.62, 2.711, 20.145], [5.332, 3.242, 25.88], [10.575, 3.288, 23.927], [1.866, 0.956, 20.528], [5.333, 5.682, 25.944], [10.559, 8.97, 21.814], [10.574, 8.539, 23.939], [8.83, 8.496, 25.9], [6.405, 10.381, 14.399], [7.081, 3.286, 23.926], [8.74, 9.934, 22.03], [8.832, 1.876, 24.411], [8.663, 6.149, 20.552], [5.335, 7.124, 24.422], [7.084, 4.535, 25.513], [8.915, 2.156, 22.092], [5.259, 7.38, 22.281], [3.569, 4.992, 20.383], [5.34, 0.933, 20.54], [3.583, 9.791, 25.517], [7.084, 6.011, 24.13], [1.834, 10.938, 25.939], [10.573, 3.697, 21.879], [5.331, 10.938, 25.94], [1.83, 8.496, 25.892], [8.834, 5.684, 25.946], [7.039, 8.805, 21.783], [5.328, 6.086, 20.645], [7.083, 9.79, 25.52], [10.883, 7.835, 20.175], [1.833, 7.125, 24.422], [7.083, 0.758, 24.125], [3.58, 8.536, 23.937], [10.559, 5.234, 20.498], [4.978, 3.479, 17.642], [9.5, 9.098, 17.945], [3.116, 8.589, 18.745], [6.96, 7.427, 20.358], [0.486, 6.847, 16.693], [5.107, 6.166, 15.264], [2.839, 5.256, 16.338], [10.389, 7.829, 18.249], [4.224, 8.646, 17.616], [5.379, 5.12, 16.772], [7.014, 4.938, 20.22], [9.208, 6.631, 18.655], [7.027, 10.179, 20.207], [4.964, 6.043, 18.15], [1.627, 8.887, 18.06], [7.033, 5.057, 16.825], [3.903, 9.852, 13.389], [3.622, 2.109, 20.356], [7.107, 1.871, 16.493], [9.239, 1.787, 18.663], [1.524, 5.577, 17.25], [9.987, 2.266, 16.163], [8.417, 2.03, 13.952], [0.295, 2.459, 18.412], [1.852, 4.681, 22.178], [1.901, 9.986, 22.015], [8.639, 1.464, 15.512], [5.05, 3.791, 15.217], [5.418, 1.898, 17.009], [4.951, 0.462, 14.235]]}, "run_times": ["melt and quench of 2 cells with the learned potential PET-MAD, 64 runs (174 atoms): 2,580 to 5,944 s each on 4 vCPUs (AMD EPYC, Intel Xeon).", "r²SCAN relaxation, 127 runs (174 atoms): 127 to 1,290 s each on 16 vCPUs (AMD EPYC, Intel Xeon).", "HSE06 single point, 4 runs (174 atoms): 1,443 to 2,003 s each on 16 vCPUs (Intel Xeon)."]}